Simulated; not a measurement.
{"formula": "Zr5CuSn3", "space_group": "P6_3/mcm", "property": "surface energy and work function", "of": {"face": "(1 0 -1 1)", "termination": "half a plane of Zr2Cu, with Sn at 0.63 Å beneath it as cut"}, "method": {"name": "r²SCAN on a slab", "program": "dft"}, "notes": ["The cut leaves half of one plane on each side, and a face that ends in a whole plane can have very different values.", "The cut breaks 20.6 Zr–Sn (2.95 to 3.13 Å), 19.4 Zr–Zr (2.93 to 3.71 Å), 3.6 Sn–Sn (3.53 Å), 3.6 Zr–Cu (2.70 Å) and 1.2 Cu–Cu (2.93 Å) bonds per nm², for the two new faces together.", "The slab is bare and stoichiometric. A learned potential (PET-OMat) chose its cut and starting positions, from which r²SCAN relaxed it.", "The values leave out spin–orbit coupling."], "caution": "Some of these results are doubtful; see the notes after them.", "structure": {"cell": {"a": 8.651, "c": 5.869}, "sites": [["Zr", "4d", "1/3", "2/3", 0], ["Zr", "6g", 0.2616, 0, 0.25], ["Cu", "2b", 0, 0, 0], ["Sn", "6g", 0.6136, 0, 0.25]], "relaxed_in": "r²SCAN", "starting_structure": "a calculated one from the Materials Project", "slab": {"atoms": 108, "thickness_A": 13.9, "surface_cell": {"a": 10.45, "b": 16.09, "gamma": 78.2}}}, "values": {"surface_energy_J_per_m2": null, "work_function_eV": null}, "ground_state": {"method": "r²SCAN", "program": "dft", "energy_above_hull_meV_per_atom": 0, "magnetic_order": "none"}, "notes_on_the_results": {"notes": ["More than 3.5 Å below the face, neighbouring atoms move 0.5 Å against each other as the slab relaxes, so it may no longer be a piece of this crystal. So its figures are unreliable, and none is given as a value."], "on_the_method": {"known_error": "None applies, since it gives no value."}}, "run_times": {"this_property": ["The learned potential PET-OMat, first guess at the structure, which DFT may not use (18 atoms): 10 s on 4 vCPUs (Intel Xeon).", "The learned potential PET-OMat, screening and relaxations of candidate slabs, 3 runs (at most 112 atoms): from 58 s (1 face) to 4.6 min (11 faces) on 16 vCPUs, summing to 7.4 min.", "r²SCAN relaxation in a fixed cell (36 atoms, 35 k-points, cell with vacuum, 6 steps): 2.9 min on 4 vCPUs (Intel Xeon 6975P-C).", "r²SCAN relaxation in a fixed cell, 5 runs (cell with vacuum): from 51 s (36 atoms, 25 k-points, 6 steps) to 9.3 min (108 atoms, 12 k-points, 8 steps) on 16 vCPUs (Intel Xeon), summing to 27 min.", "r²SCAN single point, 8 runs: from 16 s (18 atoms, 588 k-points) to 6.8 min (108 atoms, 24 k-points, cell with vacuum) on 16 vCPUs, summing to 20 min.", "r²SCAN single point (18 atoms, 630 k-points): 2.9 min on 4 vCPUs (Intel Xeon Platinum 8488C).", "r²SCAN single point (36 atoms, 336 k-points): 6 s on one H100 GPU.", "Together these used 15 vCPU-hours and 6 s of an H100.", "These runs were for 6 cuts of its faces together."]}}